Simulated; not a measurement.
{"formula": "Sr15Pd5O24", "space_group": "C2", "property": "Bader charges", "method": {"name": "r²SCAN, with Bader's analysis of the density", "program": "our DFT code", "known_error": "In our tests on over 100 crystals, our DFT code's and VASP's mean charges of an element differed by 0.01 e in the median, and by about 0.3 e at most, in perchlorates, where our DFT code's match a calculation with all the electrons."}, "notes": ["Sites are numbered by element in the order of the structure's list, and are given only where an element's atoms differ by 0.05 e or more.", "A Bader charge is not an oxidation state: in a salt it's usually smaller, and in an alloy it also counts how the atoms share the space.", "Our own script averages the atoms' charges, and gives any maximum of the density on a bond between two like atoms of a non-metal or metalloid to those atoms.", "The remaining notes are on the crystal's structure and ground state.", "r²SCAN can choose the wrong magnetic order, or give one to a crystal that really has none."], "caution": "The crystal's structure or ground state is in some doubt; see the notes after the results.", "structure": {"cell": {"a": 9.665, "b": 9.69, "c": 13.671, "beta": 90.2}, "sites": [["Sr", "2a", 0, 0, 0], ["Sr", "2a", 0, 0.3679, 0], ["Sr", "2b", 0, 0.0091, 0.5], ["Sr", "4c", 0.0031, 0.8697, 0.2493], ["Sr", "4c", 0.0039, 0.2392, 0.256], ["Sr", "4c", 0.1818, 0.5493, 0.3202], ["Sr", "4c", 0.1831, 0.6847, 0.5639], ["Sr", "4c", 0.1833, 0.5541, 0.8151], ["Sr", "4c", 0.186, 0.684, 0.0666], ["Pd", "2b", 0, 0.3703, 0.5], ["Pd", "4c", 0.2479, 0.3693, 0.6233], ["Pd", "4c", 0.2493, 0.8688, 0.8741], ["O", "4c", 0.0673, 0.4712, 0.6441], ["O", "4c", 0.0708, 0.4743, 0.157], ["O", "4c", 0.071, 0.7629, 0.9046], ["O", "4c", 0.0725, 0.7652, 0.4038], ["O", "4c", 0.1313, 0.2038, 0.5842], ["O", "4c", 0.1372, 0.1968, 0.0898], ["O", "4c", 0.1363, 0.0405, 0.8376], ["O", "4c", 0.1399, 0.0401, 0.3394], ["O", "4c", 0.2353, 0.4316, 0.4822], ["O", "4c", 0.2388, 0.8024, 0.7323], ["O", "4c", 0.242, 0.4352, 0.9829], ["O", "4c", 0.2469, 0.8045, 0.2341]], "relaxed_in": "r²SCAN", "starting_structure": "a calculated one from the Alexandria database"}, "values": {"mean_charges_e": {"Sr": 1.58, "Pd": 1.23, "O": -1.24}, "charges_of_unlike_sites_e": {"Sr1": 1.59, "Sr2": 1.52, "Sr3": 1.6, "Sr4": 1.51, "Sr5": 1.59, "Sr6": 1.6, "Sr7": 1.6, "Sr8": 1.59, "Sr9": 1.59, "Pd1": 0.82, "Pd2": 1.36, "Pd3": 1.32, "O1": -1.16, "O2": -1.27, "O3": -1.26, "O4": -1.26, "O5": -1.18, "O6": -1.27, "O7": -1.26, "O8": -1.27, "O9": -1.17, "O10": -1.26, "O11": -1.27, "O12": -1.27}, "mean_basin_volumes_Å3": {"Sr": 16.4, "Pd": 12.1, "O": 13.9}}, "ground_state": {"method": "r²SCAN", "program": "our DFT code", "energy_above_hull_meV_per_atom": 21, "magnetic_order": "antiferromagnetic"}, "notes_on_the_results": {"notes": ["The remaining notes are on the crystal's structure and ground state.", "Another structure of this formula, one from the Materials Project in space group C2 too but with its atoms arranged differently, lies 18 meV per atom below the crystal.", "Without a U, the gap in r²SCAN of a compound with moments on an open d shell can be several times too narrow."]}, "run_times": {"this_property": ["Our DFT code, r²SCAN single point with Bader charges (88 atoms, 32 k-points, spin-polarised): 11 min on 16 vCPUs (Intel Xeon)."]}}